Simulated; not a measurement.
{"material": "amorphous Al₉₂Si₈ oxide", "family": "amorphous high-κ oxides", "design": {"base": "Al", "second": "Si", "second_percent": 8, "third": null, "third_percent": 0, "fourth": null, "fourth_percent": 0, "nitrogen": 0}, "nominal_atomic_percent": {"Al": 36.22, "O": 60.63, "Si": 3.15}, "method": "One cell of this glass, which learned potentials quenched from the melt and DFT then relaxed. One cell's values scatter about the glass's. Springs kept the hot anions from pairing. So fast a quench leaves more disorder than a real glass has, and the composition may really crystallise or unmix. VASP then calculated the cells in r²SCAN+rVV10 at one k-point, without spin. A cell counts as relaxed if no force is over 0.15 eV/Å. A learned potential proposes how the ions follow a strain or a field, and directions in which it slides are pinned. That can leave one cell's modulus a fifth too high. The moduli are Voigt's averages, an upper bound. Neighbours are counted within 1.32 times the cation's usual distance to its three nearest anions, and their means are over the cations. The mean bond length averages each kind of bond's median. The formation energy is from the elements' crystals and molecules, whose runs had their own cutoff and k-meshes, with no correction. The electrons' responses are plain r²SCAN's. The spectrum is of independent electrons on a finer mesh, with the empty bands raised by HSE06's shift. Tauc's line is fitted where α is 30,000 to 200,000 per cm, and no gap is given where it ends well below the cells' lowest transitions. The index is at 633 nm, from ε∞ in a finite field, with that spectrum's dispersion.", "check_against_measurements": {"summary": "Against measurements on dense films and bulk glasses of oxides and oxynitrides, this method's mean error, and its root-mean-square error in a change, were: density 1% low and 5% (45 cases); Young's modulus 18% low and 21% (29 cases); index 1% high and 3% (34 cases); dielectric constant κ 3% low and 37% (76 cases); Tauc gap 13% low and 23% (31 cases, and 1 with no value). Over amorphous materials of all sorts, they were 1% high and 2% for 50 bond lengths, and 1% high and 13% for 53 coordination numbers. No formation energy or thermal conductivity was compared.", "properties": {"density": {"bar": "met", "least_change_taken_as_resolved": "12%"}, "Young's modulus": {"bar": "missed, with an error in a change of 21% (23% among films), against a bar of 11% and 64% for predicting no change", "least_change_taken_as_resolved": "26%"}, "refractive index": {"bar": "missed, with an error in a change of 4.1% among films, against a bar of 3.5% and 19% for predicting no change", "least_change_taken_as_resolved": "7%"}, "dielectric constant κ": {"bar": "missed, with an error in a change of 37% (45% among films), against a bar of 15% and 90% for predicting no change", "least_change_taken_as_resolved": "57%"}, "Tauc gap": {"bar": "missed, with an error in a change of 23%, against a bar of 9% and 39% for predicting no change", "least_change_taken_as_resolved": "26%"}, "mean bond length": {"bar": "missed, with an error in a change of 2.7% among films, against a bar of 2% and 22% for predicting no change", "least_change_taken_as_resolved": "4%"}, "mean coordination number": {"bar": "missed, with an error in a change of 13% (15% among films), against a bar of 10% and 69% for predicting no change", "least_change_taken_as_resolved": "17%"}}}, "atoms_in_the_cell": {"Al": 36, "O": 60, "Si": 3}, "density_g_per_cm3": 3.261, "youngs_modulus_gpa": 156.607, "mean_coordination": 4.641, "mean_bond_length_angstrom": 1.803, "formation_energy_ev_per_atom": -3.195, "static_dielectric_constant": 10.284, "refractive_index": 1.689, "tauc_gap_ev": 5.491, "bulk_modulus_gpa": 115.901, "shear_modulus_gpa": 61.424, "electronic_dielectric_constant": 2.812, "hse06_gap_between_levels_at_gamma_ev": 5.635, "failures": [], "structure_from_the_learned_potential": {"cubic_cell_side_angstrom": 10.099, "positions_angstrom": {"Al": [[1.267, 10.068, 1.035], [6.066, 3.919, 6.075], [6.882, 0.885, 5.936], [9.369, 9.961, 4.675], [6.919, 6.827, 4.536], [3.122, 1.909, 2.009], [5.61, 8.331, 6.368], [8.471, 3.415, 7.886], [2.99, 3.613, 7.695], [2.445, 1.043, 4.501], [8.019, 2.397, 0.562], [7.824, 6.198, 7.479], [0.121, 2.257, 2.678], [0.553, 2.097, 6.028], [6.238, 9.562, 3.334], [2.781, 8.647, 2.762], [3.663, 3.533, 4.835], [9.007, 6.629, 2.289], [1.184, 7.215, 5.037], [3.661, 5.369, 0.098], [5.366, 7.615, 1.113], [1.776, 9.272, 6.656], [5.921, 0.067, 0.565], [9.067, 7.769, 9.479], [6.828, 4.478, 3.186], [9.337, 4.634, 5.119], [1.585, 6.616, 0.752], [1.29, 4.673, 3.213], [5.163, 2.966, 10.072], [8.503, 9.618, 1.75], [2.055, 1.039, 8.833], [3.868, 6.28, 3.249], [5.064, 1.252, 7.738], [7.067, 5.339, 0.199], [5.584, 2.11, 3.116], [9.369, 0.381, 8.248]], "O": [[7.624, 0.672, 0.724], [0.809, 0.693, 7.166], [4.296, 4.069, 6.429], [9.493, 6.059, 6.935], [4.36, 7.996, 2.458], [3.116, 5.933, 1.669], [4.083, 4.013, 9.161], [7.172, 4.556, 7.385], [0.53, 0.145, 9.535], [5.686, 5.963, 3.456], [7.134, 2.862, 2.362], [5.844, 9.95, 6.981], [6.252, 2.284, 6.808], [1.846, 4.991, 7.548], [4.892, 8.773, 9.876], [0.507, 6.91, 9.197], [8.112, 9.733, 3.459], [9.987, 0.557, 2.003], [5.426, 5.992, 0.413], [2.58, 7.422, 4.004], [0.452, 1.27, 4.416], [7.571, 4.899, 4.844], [1.747, 8.37, 1.337], [2.95, 9.895, 5.56], [8.61, 8.931, 8.336], [6.866, 7.062, 6.346], [5.891, 8.378, 4.61], [7.769, 5.437, 1.806], [4.536, 2.952, 1.59], [9.119, 8.041, 1.124], [5.451, 1.33, 9.464], [2.169, 2.678, 5.632], [8.463, 7.138, 3.82], [2.403, 0.257, 2.835], [3.056, 6.924, 9.487], [4.468, 7.645, 7.442], [9.777, 3.707, 3.627], [8.501, 1.877, 8.709], [9.426, 3.304, 6.361], [0.459, 8.802, 5.149], [2.727, 9.391, 8.317], [7.76, 6.558, 9.215], [0.525, 5.974, 2.114], [8.561, 0.547, 6.101], [9.391, 4.387, 9.033], [6.837, 3.613, 9.965], [3.769, 2.032, 3.804], [6.182, 0.945, 4.378], [3.429, 1.812, 7.829], [1.37, 2.738, 8.799], [1.666, 4.805, 0.149], [6.683, 8.678, 1.622], [1.591, 7.445, 6.81], [0.651, 5.608, 4.733], [9.723, 2.932, 0.934], [5.273, 0.551, 2.15], [5.581, 3.559, 4.319], [1.737, 2.968, 2.449], [3.005, 4.841, 3.918], [2.615, 1.069, 0.493]], "Si": [[0.545, 3.717, 9.822], [0.868, 6.231, 7.699], [3.757, 8.194, 8.752]]}}, "structure_relaxed_by_dft": {"cubic_cell_side_angstrom": 10.087, "positions_angstrom": {"Al": [[1.262, 10.059, 1.033], [6.062, 3.922, 6.069], [6.873, 0.882, 5.931], [9.355, 9.952, 4.67], [6.915, 6.815, 4.534], [3.12, 1.907, 2.002], [5.589, 8.317, 6.35], [8.462, 3.417, 7.877], [2.989, 3.613, 7.684], [2.439, 1.048, 4.491], [8.02, 2.385, 0.54], [7.81, 6.197, 7.474], [0.109, 2.26, 2.675], [0.558, 2.101, 6.024], [6.224, 9.554, 3.325], [2.777, 8.64, 2.77], [3.669, 3.528, 4.827], [9.002, 6.62, 2.294], [1.172, 7.203, 5.033], [3.648, 5.352, 0.105], [5.353, 7.601, 1.116], [1.775, 9.26, 6.643], [5.915, 0.061, 0.555], [9.056, 7.761, 9.475], [6.829, 4.463, 3.184], [9.324, 4.636, 5.118], [1.589, 6.612, 0.752], [1.292, 4.664, 3.215], [5.163, 2.965, 10.061], [8.488, 9.604, 1.749], [2.049, 1.036, 8.817], [3.869, 6.272, 3.252], [5.058, 1.25, 7.729], [7.06, 5.331, 0.204], [5.574, 2.109, 3.11], [9.35, 0.377, 8.222]], "O": [[7.616, 0.664, 0.714], [0.814, 0.696, 7.156], [4.292, 4.075, 6.421], [9.475, 6.053, 6.922], [4.356, 7.997, 2.464], [3.119, 5.942, 1.671], [4.079, 4.006, 9.149], [7.164, 4.552, 7.383], [0.521, 0.148, 9.521], [5.68, 5.955, 3.457], [7.13, 2.852, 2.359], [5.829, 9.936, 6.968], [6.241, 2.281, 6.799], [1.84, 4.979, 7.534], [4.886, 8.754, 9.856], [0.504, 6.896, 9.198], [8.099, 9.724, 3.457], [9.97, 0.563, 2.003], [5.418, 5.979, 0.417], [2.572, 7.409, 4.006], [0.448, 1.269, 4.415], [7.559, 4.891, 4.845], [1.748, 8.362, 1.339], [2.949, 9.881, 5.545], [8.6, 8.911, 8.315], [6.845, 7.05, 6.34], [5.889, 8.366, 4.599], [7.763, 5.429, 1.811], [4.532, 2.959, 1.59], [9.109, 8.029, 1.132], [5.443, 1.328, 9.453], [2.172, 2.678, 5.614], [8.468, 7.122, 3.831], [2.393, 0.261, 2.827], [3.048, 6.91, 9.474], [4.445, 7.627, 7.414], [9.752, 3.705, 3.624], [8.499, 1.88, 8.7], [9.416, 3.304, 6.354], [0.458, 8.794, 5.145], [2.718, 9.381, 8.306], [7.756, 6.545, 9.21], [0.528, 5.964, 2.11], [8.552, 0.538, 6.107], [9.387, 4.387, 9.021], [6.834, 3.608, 9.953], [3.767, 2.029, 3.792], [6.174, 0.947, 4.372], [3.425, 1.811, 7.812], [1.374, 2.734, 8.778], [1.681, 4.798, 0.15], [6.672, 8.667, 1.617], [1.577, 7.439, 6.808], [0.66, 5.591, 4.733], [9.718, 2.929, 0.927], [5.266, 0.555, 2.139], [5.576, 3.551, 4.315], [1.732, 2.961, 2.455], [3.006, 4.833, 3.909], [2.608, 1.072, 0.486]], "Si": [[0.554, 3.714, 9.807], [0.863, 6.22, 7.695], [3.747, 8.179, 8.735]]}}, "run_times": ["melt and quench on the learned potential PET-MAD-S 1.6 (with VASP's single points, to correct its pressure), 6 runs (99 to 102 atoms): 4,738 to 6,666 s each on 4 vCPUs (AMD EPYC, Intel Xeon).", "r²SCAN+rVV10 relaxation in VASP, 6 runs (99 to 102 atoms): 157 to 335 s each on 16 vCPUs (AMD EPYC, Intel Xeon).", "r²SCAN response to a field in VASP, 4 runs (99 atoms): 438 to 477 s each on 16 vCPUs (AMD EPYC, Intel Xeon).", "r²SCAN+rVV10 force constants in VASP, 4 runs (99 atoms): 387 to 572 s each on 16 vCPUs (AMD EPYC).", "r²SCAN+rVV10 elastic constants in VASP, 6 runs (99 to 102 atoms): 466 to 817 s each on 16 vCPUs (AMD EPYC, Intel Xeon).", "HSE06 levels in VASP, 4 runs (99 atoms): 70 to 92 s each on 16 vCPUs (AMD EPYC, Intel Xeon).", "r²SCAN optical spectrum in VASP, 4 runs (99 atoms): 223 to 853 s each on 16 vCPUs (AMD EPYC, Intel Xeon)."]}